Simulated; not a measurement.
{"fragment": "AlH(CH3)2", "formula": "AlC2H7", "covered_by": "Br*, 10 in the cell, or 7.3 a nm²", "face": "γ-TiAl(110)", "about": "Part of a network of reactions for the thermal atomic layer deposition of TiAl on itself. The slab was cut from the crystal at rev-vdW-DF2's lattice (a = 2.808, c = 4.064 Å), and is 8.4 Å thick, with its lowest 57% of atoms held and Al outermost. Its indices are those of the usual four-atom cell, whose a is √2 times that one. In rev-vdW-DF2 it had the lowest surface energy, by only 1 to 3%, of 8 endings of 5 low-index faces that aren't polar, each in its smallest cell, at chemical potentials midway between those of the film's equilibria with its two neighbouring solids. In rev-vdW-DF2's tests of this slab with Cl, CO and an adatom, a finer k-mesh than the energies' moved an energy of adsorption by up to 0.02 eV (1.3%), a wider cell (where the site was the same) by 0.02 eV (1.4%), and more held layers by 0.09 eV (6.0%), where the percentages are of those energies' mean size. The film is taken to be this form of the crystal, though it may grow in another, or be amorphous. The clean slab has no moment in rev-vdW-DF2, but r²SCAN+rVV10 has a magnetic state that is 5 meV an atom lower, which isn't used.", "method": "Plane-wave PAW DFT in our DFT code. rev-vdW-DF2 made the structures and vibrations, from starts that learned potentials proposed, and r²SCAN+rVV10, optB88-vdW and RPBE are single points on those structures. optB88-vdW is close kin to rev-vdW-DF2, so their agreement shows little. RPBE has no dispersion, so it binds large fragments too weakly, to the slab and to each other. A star marks what is adsorbed. Energies are electronic, with no zero-point energy unless they say so. PET-MAD ran with D3 dispersion. The slab is Al48Ti36, with its lowest 48 atoms held, in a cell of 1.37 nm² by 27.5 Å, with a dipole correction. Its k-mesh is 2×2 shifted for structures and 3×3 for energies, which are extrapolated from a Gaussian smearing of 0.2 eV. Each energy had a search for lower electronic states. rev-vdW-DF2's also tested for a magnet, and the other methods have spin only where it found one. In a bond or a structure the slab's atoms are marked (s) and the layer's (l), and z is from the slab's highest atom under the layer alone. Atoms count as bonded within 1.22 times the sum of their covalent radii plus 0.1 Å, and hollows of different stacking aren't told apart. Wavenumbers are with the slab held still, so by the reduced mass the stretch of a bond to one of its atoms is too low, by up to about half where that atom is much the lighter. The layer is held still too, so the stretch of a heavy atom's bond to one of its light atoms can be several times too low. The layer's copies are spectators, and whatever the equation names is added to them. Every structure has that same count, which stay whole on the slab but are arranged anew, and its energy is taken against the layer alone, as its own search arranged it, which needn't be the lowest way. What is added can squeeze the spectators into the rest of a small cell, which can cost more than on a wide face at this coverage. Only a metal atom that is added, bare or in a complex, may bond to spectators, and not if one of its ligands is their like. Any other bond to one counts as another species, and so as another step. Whether such a layer would form, or last at a process's temperature, isn't tested here.", "the_layer_alone_in_rev-vdW-DF2": {"copies_by_their_bonds": {"Br to 2 Al": 4, "Br to 1 Al": 3, "Br to 1 Al and 2 Ti": 2, "Br to 1 Al and 1 Ti": 1}, "it_rebuilds_the_face": "It moves atoms of the slab by up to about 1.3 Å."}, "known_errors": ["Against 9 binding energies of H, O and small molecules on Ru, Rh and Ir, derived from measurements, the mean absolute error was 0.33 eV (29% of the mean size) in rev-vdW-DF2, 0.49 (43%) in r²SCAN+rVV10, 0.33 (29%) in optB88-vdW and 0.29 (25%) in RPBE. In rev-vdW-DF2, all of them were too strong. RPBE's error is mostly that of NH₃ and two alkanes, which it binds too weakly or not at all. In rev-vdW-DF2, 7 differences between them of over 0.2 eV (0.61 on average) were 25% off, and 100% had the right sign. So rev-vdW-DF2 missed our pass mark (0.2 eV and 25%, with differences under 50% off and 85% right in sign). Trends between faces are barely tested. No measured case had a halogen, a precursor or a large ligand, or was on Mo or a compound.", "In all 26 whole reactions that were checked against tabulated enthalpies (of metal halides, carbonyls and RuO₄), all four methods put the way from the gaseous precursor to the film too far uphill, by a mean 1.6 to 1.9 eV a molecule (47% to 57% of the mean size). Their spread doesn't show this error, and how it's shared among the steps is unknown.", "That check is of clean faces. Among spectators only two values were checked, water's binding among O on Ru and CO's barrier to burning among O on Rh (with 0.44 of a layer, against the measured 0.5), and the mean absolute error was 0.18 eV (20% of the mean size) in rev-vdW-DF2, 0.33 (37%) in r²SCAN+rVV10, 0.18 (21%) in optB88-vdW and 0.27 (30%) in RPBE. These are too few for a pass.", "A lower arrangement may exist. A fragment that is no step's reactant has seldom had such a start.", "Of 161 random states and tops on covered faces, a search twice as long from another seed found one lower by over 0.1 eV for 29 (18%), by 1.12 eV at most, and only a higher one for 25. It found one for 1 of the 2 that had none.", "In 14 random cases with no spin in the narrower cells, VASP's r²SCAN+rVV10 gave the saddles' heights over their two ends within 0.008 eV of this program's on average (1.0% of their mean size), and 0.04 eV at worst."], "search": "The learned potential PET-MAD relaxed 112 starts, and then 96 changes to the lowest. The starts brought the free molecule down onto the layer or into a hole in it, or took its poses from the clean face, so a lower form may lie behind a barrier. Some were set aside, as one of the slab's atoms left its site (25 starts); it broke up (6 starts). Another learned potential relaxed the lowest again. DFT relaxed 6 of the proposed structures.", "reaction": "AlH(CH3)2(g) → AlH(CH3)2*", "its_energy_eV": {"covered": {"rev-vdW-DF2": -1.56, "r²SCAN+rVV10": -1.73, "optB88-vdW": -1.67, "RPBE": -0.55, "range": "1.18 eV, 86% of their mean size (0.17 eV without RPBE)", "signs": "agree"}, "clean": {"rev-vdW-DF2": -1.58, "r²SCAN+rVV10": -1.81, "optB88-vdW": -1.5, "RPBE": -0.85}}, "rise_from_the_clean_face_eV": {"rev-vdW-DF2": 0.02, "r²SCAN+rVV10": 0.08, "optB88-vdW": -0.17, "RPBE": 0.3, "range": "0.47 eV, 330% of their mean size (0.25 eV without RPBE)", "signs": "differ"}, "entrance": {"about": "A rough estimate of what it costs to get through the layer. PET-MAD pressed the molecule through the layer onto the slab and lifted it off in several ways, and DFT relaxed only the highest point of the lowest one or two, with the height of its centre held and springs that keep its bonds from stretching far, which can raise it. A point whose layer then moved by over 0.8 Å is passed over, so the easiest way in may be lower. It lay 4.0 Å from the slab. That is no saddle, it includes any rearranging of the layer, and the factor has no entropy. The layer moved by up to 0.6 Å in that relaxation, so a point further in may lie higher.", "above_the_free_molecule_eV": {"r²SCAN+rVV10": 0.15, "optB88-vdW": 0.14, "RPBE": 0.56, "signs": "agree"}, "°C": [200, 300, 400], "log10_Boltzmann_factor": {"rev-vdW-DF2": [-1.7, -1.4, -1.2], "r²SCAN+rVV10": [-1.6, -1.3, -1.1], "optB88-vdW": [-1.5, -1.2, -1.0], "RPBE": [-5.9, -4.9, -4.2], "range": [4.4, 3.7, 3.2], "range_without_RPBE": [0.2, 0.2, 0.2]}}, "in_rev-vdW-DF2": {"bonded": "H to 1 Al; Al to a spectator's Br", "bonded_on_the_clean_face": "Al to 2 Al and 2 Ti; C to 1 Al; H to 1 Al and 1 Ti", "bonds_to_the_slab_Å": {"H10–Al(s)": [1.73]}, "own_bonds_Å": {"Al1–C2": 1.97, "Al1–C6": 1.96, "Al1–H10": 1.71}, "bader_charge_e": -0.04, "bader_charges_e": {"Al1": 2.25, "C2": -0.72, "C6": -0.72}, "work_function_eV": {"the_layer_alone": 5.24, "with_it": 5.04}, "wavenumbers_cm-1": "74 81 88 116 130 144 178 190 208 533 564 615 627 668 686 707 816 1146 1179 1387 1395 1399 1401 1715 2880 2934 2960 2983 3011 3028", "to_the_nearest_spectators_Å": ["Al1–Br(l) 2.51", "H5–Br(l) 2.93", "H3–Br(l) 3.08"], "structure_Å": "Al1 0.00 0.00 2.65; C2 1.96 0.02 2.55; H3 2.31 -0.60 1.71; H4 2.41 -0.43 3.46; H5 2.38 1.04 2.47; C6 -1.00 0.50 4.26; H7 -1.82 -0.20 4.48; H8 -0.31 0.50 5.12; H9 -1.43 1.50 4.17; H10 -0.65 0.62 1.19; Al(s) -0.55 0.59 -0.53; Br(l) -0.66 -2.33 2.00; Br(l) 3.31 3.81 2.29; Br(l) 3.29 -3.51 1.47"}, "notes": ["AlH(CH3)2* is bound differently on the clean face (Al to 2 Al and 2 Ti; C to 1 Al; H to 1 Al and 1 Ti), so the two faces' values are of unlike states."], "notes_on_the_results": {"doubts": ["AlH(CH3)2*, with the layer, moves an atom of the slab by about 1.68 Å, so it doesn't simply lie on the face as that was cut."]}, "run_times": ["a search for a fragment's layers with the learned potential PET-MAD (104 atoms): 5,865 s on 16 vCPUs (AMD EPYC).", "anneals by molecular dynamics, and relaxations with a learned potential, and not DFT (94 atoms): 144 s on one shared H100.", "relaxations with a learned potential, and not DFT, 2 runs (94 to 104 atoms): 2 s each on one shared H100.", "rev-vdW-DF2 relaxation of a slab in our DFT code, 11 runs (94 to 104 atoms): 99 to 644 s each on 16 vCPUs (AMD EPYC, Intel Xeon).", "rev-vdW-DF2 single point on a slab in our DFT code, with a search for lower electronic states, 5 runs (94 to 104 atoms): 22 to 839 s each on 16 vCPUs (AMD EPYC, Intel Xeon).", "a search for a fragment's poses with the learned potential PET-MAD (94 atoms): 965 s on 16 vCPUs (AMD EPYC).", "a search for a fragment's poses among spectators with the learned potential PET-MAD (104 atoms): 2,382 s on 16 vCPUs (Intel Xeon).", "r²SCAN+rVV10 single point on a slab in our DFT code, with a search for lower electronic states, 3 runs (94 to 104 atoms): 153 to 263 s each on 16 vCPUs (AMD EPYC, Intel Xeon).", "optB88-vdW single point on a slab in our DFT code, with a search for lower electronic states, 3 runs (94 to 104 atoms): 56 to 78 s each on 16 vCPUs (AMD EPYC, Intel Xeon).", "RPBE single point on a slab in our DFT code, with a search for lower electronic states, 3 runs (94 to 104 atoms): 42 to 98 s each on 16 vCPUs (AMD EPYC, Intel Xeon).", "rev-vdW-DF2 force constants of an adsorbate by finite differences in our DFT code, 2 runs (104 atoms): 503 to 806 s each on 16 vCPUs (AMD EPYC, Intel Xeon).", "rev-vdW-DF2 relaxation with a molecule's height held in our DFT code, with the learned potential PET-MAD choosing the steps, 2 runs (104 atoms): 258 to 321 s each on 16 vCPUs (AMD EPYC, Intel Xeon)."]}